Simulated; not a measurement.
{"series": "The residual resistivity of aluminides with Cl on sites of Al, about 3 for each 100 of all the crystal's sites", "what_changes": "the host", "about": "These values are gathered from the members' own records, and the series may have further members that aren't given here. A pair of members is compared in the methods that have both. The methods disagree on it if two put it in opposite orders, each by more than any stated margin, and it's otherwise too close to tell if one is within that margin. Signs are counted likewise. A percentage is null where the mean size is within the margin. Agreement between methods doesn't show that they're right.", "quantities": [{"quantity": "the residual resistivity, in µΩ·cm", "methods_and_checks": ["The Kubo–Greenwood formula on plane-wave DFT in VASP, with our own extrapolation from an added scattering rate η to none, in three random supercells of about 200 sites, with their atoms at rest after relaxations by a learned potential and then PBEsol. The cells' scatter leaves a value unsure by several per cent or more, in all the methods alike, so close members' order is unsure. We didn't calculate whether a crystal would hold so much disorder. We compared about 680 of our results with about 3 defects for each 100 sites, in PBEsol, with the dilute limit by another method and program, which they needn't match exactly. In hosts with ample carriers, about 530 defects with no spin gave a median of 0.99 times that limit, with four fifths between 0.78 and 1.22 times, and all between 0.3 and 2.5. Another 70 weak scatterers, whose limit is under 5 µΩ·cm, gave 0.8 to 2.3 times, and 34 that were run with spin 0.2 to 1.9. In semimetals and other hosts with few carriers, 46 gave 0.1 to 3.3 times. That leaves out the cases that we call unresolved and ten whose guests lay in another place, and no larger amount was compared. The functionals share these errors, so their spread is no bound on them. This method narrowly passed its lab check on crystals. r²SCAN (or PBEsol, for three with moments) was off by a factor of 1.32 on average, where our limit for passing is 1.35, against the measured residual resistivities of 21 crystals with 2 to 26% of vacancies or solutes. It gave 0.6 to 1.3 times the measured value, but 3.5 times for one nitride whose perfect crystal is unstable. It put in the right order all ten pairs that differ only in amount, and whose measured values differ by over 20%. None had interstitials or exchanged atoms, and none was of NiAl, TiN, Ru, Mo, Rh or Ir."], "members": [{"member": "Al3Sc (L12), with 2.9 for each 100 of all its sites, which is 4% of its Al sites", "r²SCAN": 48.8, "PBEsol": 48.5, "LDA": 48.7}, {"member": "CuAl2 (θ phase), with 2.9 for each 100 of all its sites, which is 4% of its Al sites", "note": "In the relaxation up to 9 of a cell's atoms on sites moved by over 0.6 Å, so many of its defects may have changed their form, and the name says only how they began.", "r²SCAN": 33.8, "PBEsol": 31.6, "LDA": 31.0}], "agreement": {"margin": 2.0, "all methods": {"on_each_member's_sign": {"agree": 2, "disagree": 0}, "on_each_pair's_order": {"agree": 1, "disagree": 0}}, "PBEsol against r²SCAN": {"on_each_member's_sign": {"agree": 2, "disagree": 0}, "on_each_pair's_order": {"agree": 1, "disagree": 0}, "mean_difference": -1.25, "mean_absolute_difference_as_percent_of_the_mean_size": 3.0, "mean_absolute_difference_in_changes_between_members_as_percent_of_their_mean_size": 12.7}, "LDA against r²SCAN": {"on_each_member's_sign": {"agree": 2, "disagree": 0}, "on_each_pair's_order": {"agree": 1, "disagree": 0}, "mean_difference": -1.45, "mean_absolute_difference_as_percent_of_the_mean_size": 3.5, "mean_absolute_difference_in_changes_between_members_as_percent_of_their_mean_size": 18.0}}}]}